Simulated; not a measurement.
{"formula": "Cs2CdBr4", "space_group": "P2_1/c", "property": "large polarons", "method": {"name": "r²SCAN+rVV10, by Fröhlich's model and Feynman's solution of it, from the band masses, the Born charges and the vibrations at Γ, with the response to a field in r²SCAN", "program": "dft", "known_error": "In our tests on six simple semiconductors and halides, the electrons' coupling lay within 20% of the value that follows from measurements in five (listed by Devreese, arXiv:cond-mat/0004497) and was half of it in CuCl (whose measured phonon we took from memory), and holes, edges of d or f bands and compounds of Pb, Bi or Po weren't tested."}, "notes": ["Spin–orbit coupling is left out. Where an edge is made of the levels of Br, other than s levels, it can change that carrier's mass severalfold, and the other values change with the mass.", "Masses are in electron masses, at the polar phonons' energy from each band edge, and α is the Fröhlich coupling. The model leaves out short-range forces, which can trap a carrier whatever its α.", "The remaining notes are on the crystal's structure and ground state.", "The gap of a halide in r²SCAN+rVV10 is typically 25 to 35% too narrow, by our tests."], "caution": "Some of these results are doubtful; see the notes after them.", "values": {"electron_frohlich_coupling": null, "electron_polaron_binding_meV": null, "electron_polaron_mass_m_e": null, "hole_frohlich_coupling": null, "hole_polaron_binding_meV": null, "hole_polaron_mass_m_e": null, "mean_longitudinal_polar_phonon_meV": null}, "structure": {"cell": {"a": 7.709, "b": 10.191, "c": 15.811, "beta": 117.85}, "sites": [["Cs", "4e", 0.0537, 0.0114, 0.3263], ["Cs", "4e", 0.3762, 0.1152, 0.1088], ["Cd", "4e", 0.3315, 0.7202, 0.0741], ["Br", "4e", 0.1167, 0.6683, 0.4097], ["Br", "4e", 0.2219, 0.6896, 0.6952], ["Br", "4e", 0.3278, 0.0324, 0.5842], ["Br", "4e", 0.3201, 0.1817, 0.8682]], "relaxed_in": "r²SCAN+rVV10", "starting_structure": "a calculated one from the Materials Project"}, "ground_state": {"method": "r²SCAN+rVV10", "program": "dft", "energy_above_hull_meV_per_atom": 21, "magnetic_order": "none"}, "notes_on_the_results": {"notes": ["A polar vibration is so soft that the coupling depends on small errors in the forces. The lowest polar one lies at 10 cm⁻¹, and its kinetic energy is 52% Cs and 44% Br. Adding (2.5 meV)² to the square of each vibration's energy changes the coupling by more than our limit of 8%.", "ε∞ is 2.88 and ε₀ is 6.51, and 1/ε∞ − 1/ε₀, as a mean over directions, is 0.192. The longitudinal polar modes that screen most lie between 5 and 25 meV. One mean stands for them only roughly. Of all this, only ε∞ counts as a value.", "Electrons, at Γ: the conductivity mass is 0.43, and α uses ⟨√m⟩² = 0.43. Summed over the polar modes, α is 4.60, and with a mean phonon of 11 meV the length √(ħ/2mω) is 28.3 Å. The polaron is bound by 54.8 meV, and its mass is 1.4. None of these numbers for the electrons counts as a value, since they rest on that soft vibration.", "Holes, at Γ: the conductivity mass is 2.3, and α uses ⟨√m⟩² = 3.1, over 2 bands. Summed over the polar modes, α is 11.87, and with a mean phonon of 11 meV the length √(ħ/2mω) is 10.3 Å. The polaron is bound by 204 meV, and its mass is 7300. With the band's anisotropy, the coupling is taken to add to the polaron's mass as α = 20.54 would in a round band. The bands' mixing, which is left out, would make the polaron heavier. By direction and band, the masses run from about 0.56 to 53 or more, so one mass stands for them only roughly. The polaron's binding and mass are unsure, since so strongly coupled a carrier may well trap itself and hop, which a large polaron's model doesn't describe. None of these numbers for the holes counts as a value, since they rest on that soft vibration.", "The lowest vibration at Γ, at 5i cm⁻¹, is too near zero to tell whether the crystal would distort.", "The remaining notes are on the crystal's structure and ground state.", "Another structure of this formula, one built by analogy with a form of Cs₂CdCl₄, in space group I4/mmm, lies 15 meV per atom below the crystal."]}, "run_times": {"this_property": ["r²SCAN+rVV10 finite-difference Γ-point phonons with their ground state (28 atoms, 12 k-points): 2.7 min on 16 vCPUs (AMD EPYC).", "r²SCAN DFPT permittivity and Born charges with their ground state (28 atoms, 12 k-points, further k-points of its own for the field's response): 57 s on 16 vCPUs (Intel Xeon).", "r²SCAN+rVV10 single point with band energies (28 atoms, 12 k-points, bands at 105 k-points): 62 s on 16 vCPUs (AMD EPYC).", "Together these used 75 vCPU-minutes."]}}